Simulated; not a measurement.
{"formula": "Ca2Pb", "space_group": "Pnma", "property": "large polarons", "method": {"name": "r²SCAN, by Fröhlich's model and Feynman's solution of it, from the band masses, the Born charges and the vibrations at Γ", "program": "dft", "known_error": "In our tests on six simple semiconductors and halides, the electrons' coupling lay within 20% of the value that follows from measurements in five (listed by Devreese, arXiv:cond-mat/0004497) and was half of it in CuCl (whose measured phonon we took from memory), and holes, edges of d or f bands and compounds of Pb, Bi or Po weren't tested."}, "notes": ["Spin–orbit coupling is left out. Where an edge is made of the levels of Pb, other than s levels, it can change that carrier's mass severalfold, and the other values change with the mass.", "Masses are in electron masses, at the polar phonons' energy from each band edge, and α is the Fröhlich coupling. The model leaves out short-range forces, which can trap a carrier whatever its α.", "Here k is in the reciprocal vectors of the cell that is given.", "The remaining notes are on the crystal's structure and ground state.", "The ground state's two gaps alone don't show whether spin–orbit coupling has inverted the bands.", "Without spin–orbit coupling, the gap in r²SCAN of a compound of Pb, Bi or Po can be far wider than the real one, as it is in PbTe and Bi₂Te₃.", "With spin–orbit coupling a gap in r²SCAN is usually too narrow, unless the bands are inverted, so it needn't be nearer the real one than the gap without."], "caution": "Some of these results are doubtful; see the notes after them.", "structure": {"cell": {"a": 7.991, "b": 5.111, "c": 9.581}, "sites": [["Ca", "4c", 0.021, 0.25, 0.184], ["Ca", "4c", 0.1575, 0.25, 0.5717], ["Pb", "4c", 0.2507, 0.25, 0.8928]], "relaxed_in": "r²SCAN", "starting_structure": "a calculated one from the Materials Project"}, "values": {"electron_frohlich_coupling": 0.393, "electron_polaron_binding_meV": 6.7, "electron_polaron_mass_m_e": 0.29, "hole_frohlich_coupling": 0.382, "hole_polaron_binding_meV": 6.7, "hole_polaron_mass_m_e": 0.2, "mean_longitudinal_polar_phonon_meV": 17}, "ground_state": {"method": "r²SCAN", "program": "dft", "energy_above_hull_meV_per_atom": 0, "magnetic_order": "none"}, "notes_on_the_results": {"notes": ["ε∞ is 15.86 and ε₀ is 25.6, and 1/ε∞ − 1/ε₀, as a mean over directions, is 0.0240. The longitudinal polar modes that screen most lie between 15 and 18 meV.", "Electrons, at Γ: the conductivity mass is 0.26, and α uses ⟨√m⟩² = 0.34. Summed over the polar modes, α is 0.39, and with a mean phonon of 17 meV the length √(ħ/2mω) is 25.9 Å. The polaron is bound by 6.7 meV, and its mass is 0.29. With the band's anisotropy, the coupling is taken to add to the polaron's mass as α = 0.52 would in a round band. By direction and band, the masses run from about 0.11 to 0.76 or more, so one mass stands for them only roughly. Another valley at the zone-boundary point k = (0, 0.5, 0.5), 0.06 eV further from the gap, is left out.", "Holes, at Γ: the conductivity mass is 0.18, and α uses ⟨√m⟩² = 0.31. Summed over the polar modes, α is 0.38, and with a mean phonon of 17 meV the length √(ħ/2mω) is 26.6 Å. The polaron is bound by 6.7 meV, and its mass is 0.20. With the band's anisotropy, the coupling is taken to add to the polaron's mass as α = 0.64 would in a round band. By direction and band, the masses run from about 0.062 to 1.4 or more, so one mass stands for them only roughly.", "With so narrow a calculated gap, ε∞ and a light band's mass can be far off, and the polarons' values with them.", "Spin–orbit coupling may invert the bands, and these values, which leave it out, could then be far off."]}, "run_times": {"this_property": ["r²SCAN DFPT Γ-point phonons, permittivity and Born charges with their ground state (12 atoms, 108 k-points, further k-points of its own for the field's response): 4.0 min on 16 vCPUs (Intel Xeon).", "r²SCAN single point with band energies (12 atoms, 60 k-points, bands at 56 k-points): 21 s on 16 vCPUs (Intel Xeon).", "r²SCAN single point with band energies, 3 runs (12 atoms, 60 k-points): from 29 s (bands at 14 k-points) to 34 s (bands at 18 k-points) on 4 vCPUs (Intel Xeon), summing to 95 s.", "Together these used 75 vCPU-minutes."]}}